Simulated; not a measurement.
{"formula": "Mg3Cd", "space_group": "P6_3/mmc", "property": "sound speeds, the Debye temperature, and rough estimates of the thermal conductivity", "method": {"name": "Christoffel's equation for sound, starting from the crystal as relaxed in rVV10", "program": "VASP 6.6.1", "run_in": "rVV10", "by_quantity": ["Debye temperature, longitudinal speed of sound, transverse speed of sound: rVV10, from the elastic constants"], "in_general": "The elastic constants, from strained cells in the ground state's own method, give the speeds and the Debye temperature. Cahill's model gives the conductivity of a glass, and Slack's formula a rough one for the crystal, with no scattering calculated and the anharmonicity guessed from Poisson's ratio. In our test on 51 measured crystals, with r²SCAN's elastic constants, Slack's was typically off by a factor of 2.6, either way. The ground state's own program gives the stresses. Our own scripts fit the elastic constants to them, and apply the published formulas."}, "structure": {"cell": {"a": 6.287, "c": 5.1}, "sites": [["Mg", "6h", 0.833, 0.666, 0.25], ["Cd", "2c", "1/3", "2/3", 0.25]], "relaxed_in": "rVV10", "starting_structure": "a calculated one from the Materials Project"}, "values": {"longitudinal_sound_speed_of_a_polycrystal_in_km/s": 4.35, "shear_sound_speed_of_a_polycrystal_in_km/s": 2.34, "Debye_mean_of_the_sound_speeds_in_km/s": 2.61, "highest_sound_speed_in_any_direction_in_km/s": 4.44, "lowest_sound_speed_in_any_direction_in_km/s": 2.19, "acoustic_impedance_of_a_polycrystal_in_MRayl": 15.3, "Debye_temperature_from_the_elastic_constants_in_K": 278, "least_lattice_thermal_conductivity_at_300_K_by_Cahill's_model_in_W/(m_K)": 0.61, "lattice_thermal_conductivity_at_300_K_by_Slack's_formula_in_W/(m_K)": null}, "notes_on_the_results": {"notes": ["Sound, from the elastic constants by VASP's rVV10: in a polycrystal 4.35 km/s lengthwise and 2.34 in shear, from a bulk modulus of 41.0 GPa, a shear modulus of 19.3 GPa and a density of 3.53 g/cm³. Its acoustic impedance is 15.3 MRayl.", "The three waves' speeds in km/s are 4.35, 2.40 and 2.19 along a; 4.44, 2.40 and 2.40 along c. Over all directions they range from 2.19 to 4.44.", "Debye temperature: 278 K, from a mean speed of 2.61 km/s, which is over the single crystal's directions and weights the slowest waves most.", "Cahill's model gives 0.61 W/(m K) at 300 K for the conductivity that its lattice would have as a glass, which is roughly the least that it could have.", "In rVV10 it is a metal, whose electrons carry and scatter heat, so Slack's estimate is left out."]}, "run_times": {"this_calculation": ["The learned potential PET-OMat, finite-difference Hessian to precondition DFT's relaxation, 4 runs (8 atoms): 7 to 8 s each on 4 vCPUs (AMD EPYC), summing to 29 s.", "VASP, rVV10 relaxation in a fixed cell for the elastic constants, 4 runs (8 atoms, 1,573 k-points): from 4.0 min (2 steps) to 25 min (3 steps) on 16 vCPUs, summing to 57 min.", "Together these used 15 vCPU-hours."]}}